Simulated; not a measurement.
{"formula": "LaAg(SeO4)2", "space_group": "P-1", "property": "band gap under pressure", "method": {"name": "r²SCAN, from cells of slightly less and more volume with the shape and atoms relaxed, at 0 K", "program": "dft", "known_error": "In our tests of r²SCAN on nine mostly stiff crystals without moments, the gap's dE/d ln V was on average 1.0 eV from the measured one and its dE/dP 7 meV per GPa, though a soft crystal's error per GPa can be many times that."}, "notes": ["The remaining notes are on the crystal's structure and ground state.", "r²SCAN puts Cu's and Ag's filled d levels too high, so such a compound's gap is typically 0.8 to 1.5 eV too narrow, and can close."], "structure": {"cell": {"a": 6.705, "b": 7.208, "c": 7.427, "alpha": 81.65, "beta": 82.15, "gamma": 89.17}, "sites": [["Ag", "2i", 0.0681, 0.1872, 0.2106], ["La", "2i", 0.355, 0.6953, 0.3039], ["Se", "2i", 0.1346, 0.3141, 0.7151], ["Se", "2i", 0.4302, 0.7863, 0.7905], ["O", "2i", 0.0011, 0.8513, 0.3443], ["O", "2i", 0.0323, 0.5183, 0.2567], ["O", "2i", 0.2551, 0.2413, 0.89], ["O", "2i", 0.2831, 0.805, 0.9829], ["O", "2i", 0.2866, 0.7874, 0.627], ["O", "2i", 0.3211, 0.388, 0.5493], ["O", "2i", 0.4065, 0.0391, 0.2641], ["O", "2i", 0.4408, 0.4075, 0.1813]], "relaxed_in": "r²SCAN", "starting_structure": "a guess, made by putting other elements into another crystal's structure, and relaxing or resizing it with learned potentials"}, "values": {"gap_slope_with_pressure_meV_per_GPa": -24.2, "gap_slope_with_log_volume_eV": 1.25, "least_direct_gap_slope_with_log_volume_eV": 1.85, "hydrostatic_bulk_modulus_GPa": 51.7}, "ground_state": {"method": "r²SCAN", "program": "dft", "energy_above_hull_meV_per_atom": 0, "band_gap_eV": 2.88, "magnetic_order": "none"}, "notes_on_the_results": {"notes": ["With 2% less and more volume (steps of 0.02 in ln V), and the shape and atoms relaxed, the pressure changes by +0.97 and −1.10 GPa, which is a bulk modulus of 51.7 GPa. Each 1% of volume changes a by 0.26%, b by 0.22% and c by 0.56%, and the angles too.", "The r²SCAN gap changes by −24 meV when squeezed and by +26 meV when stretched, so dE/d ln V is 1.25 eV and dE/dP is −24.2 meV per GPa.", "The least direct gap changes by −38 meV when squeezed and by +36 meV when stretched, so its dE/d ln V is 1.85 eV and its dE/dP is −35.7 meV per GPa."]}, "run_times": {"this_property": ["r²SCAN relaxation in a fixed cell, 11 runs (24 atoms, 120 k-points): from 30 s (3 steps) to 86 s (7 steps) on 16 vCPUs (AMD EPYC), summing to 9.1 min.", "r²SCAN single point with band energies, 3 runs (24 atoms, 36 k-points): from 13 s to 17 s (both of those: bands at 68 k-points) on 16 vCPUs (AMD EPYC), summing to 46 s.", "Together these used 2.6 vCPU-hours."]}}